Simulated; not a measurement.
{"formula": "TmCuAs2", "space_group": "P4/nmm", "property": "surface energy and work function", "of": {"face": "(0 0 1)", "termination": "half a plane of As, with Tm at 2.29 Å beneath it as cut"}, "method": {"name": "r²SCAN on a slab", "program": "our DFT code", "known_error": "In our r²SCAN tests, work functions were 0.2 eV too low on average and up to 0.7 (37 faces of 16 crystals), and five elements' mean surface energies within 21% of measurement; compounds' are untested."}, "notes": ["The surface stress is rough: in our test on one face of a metal, it went from 0.8 to 1.9 N/m with the mesh and the thickness.", "The cut leaves half of one plane on each side, and a face that ends in a whole plane can have very different values.", "The cut breaks 27.0 Tm–As (2.99 Å) and 13.5 As–As (2.72 Å) bonds per nm², for the two new faces together.", "The slab is bare and stoichiometric. A learned potential (PET-OMat) chose its cut and starting positions, from which r²SCAN relaxed it. A reconstruction may have been missed, and no other thickness was tried.", "The remaining notes are on the crystal's structure and ground state.", "Tm is calculated as trivalent, with its 4f electrons held in the core, so their moment and levels are left out. Its PAW file is pslibrary's, regenerated with an added f projector that was set by agreement with VASP."], "structure": {"origin_choice": 2, "cell": {"a": 3.846, "c": 9.772}, "sites": [["Tm", "2c", 0.25, 0.25, 0.2651], ["Cu", "2a", 0.75, 0.25, 0], ["As", "2b", 0.75, 0.25, 0.5], ["As", "2c", 0.25, 0.25, 0.838]], "relaxed_in": "r²SCAN", "starting_structure": "a measured one from the Crystallography Open Database", "slab": {"atoms": 32, "thickness_A": 19.5, "surface_cell": {"a": 3.85, "b": 7.69, "gamma": 90.0}}}, "values": {"surface_energy_J_per_m2": 1.04, "work_function_eV": 5.1, "tensile_surface_stress_averaged_over_directions_N_per_m": 0.0, "outer_atoms_move_out_from_slab_middle_A": {"As": {"least": -0.25, "greatest": 0.11}}}, "ground_state": {"method": "r²SCAN", "program": "our DFT code", "energy_above_hull_meV_per_atom": 0, "magnetic_order_without_4f_moments": "none"}, "run_times": {"this_property": ["The learned potential PET-OMat, first guess at the structure, which DFT may not use (8 atoms): 9 s on 4 vCPUs (AMD EPYC).", "The learned potential PET-OMat, screening and relaxations of candidate slabs, 3 runs (at most 112 atoms): from 22 s (1 face) to 3.0 min (12 faces) on 16 vCPUs, summing to 3.8 min.", "Our DFT code, r²SCAN relaxation in a fixed cell, 3 runs (cell with vacuum): from 42 s (24 atoms, 40 k-points, 7 steps) to 3.2 min (32 atoms, 30 k-points, 7 steps) on 16 vCPUs, summing to 4.9 min.", "Our DFT code, r²SCAN single point, 4 runs: from 24 s (16 atoms, 840 k-points) to 92 s (32 atoms, 120 k-points, cell with vacuum) on 16 vCPUs, summing to 3.3 min.", "Our DFT code, r²SCAN single point, 2 runs (8 atoms): 61 s (1,530 k-points) and 88 s (1,650 k-points) on 4 vCPUs (Intel Xeon).", "Together these used 3.4 vCPU-hours.", "These runs were for 3 cuts of its faces together."]}}